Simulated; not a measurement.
{"material": "monolayer PdS₂ on TiTe₂", "family": "contacts to monolayer semiconductors", "design": {"channel": "PdS2", "contact": "TiTe2", "face": null}, "system": "monolayer PdS₂ on TiTe₂", "channel": "PdS₂", "contact": "TiTe₂", "contact_structure": "1T", "contact_face": "(0001)", "method": "One unstrained sheet on a slab of the contact, relaxed in r²SCAN+rVV10 by our DFT code, with 0.1 eV of Gaussian smearing, from a structure that the learned potential PET-MAD had chosen and relaxed. The free sheet's HSE06 band edges, with spin–orbit shifts from r²SCAN in VASP, are placed by the electrostatic potential at the sheet's innermost atoms. The values are the cells' weighted mean.", "check_against_measurements": {"summary": "Against published spectra of 18 monolayers on clean conductors (such as those of Bruix et al.), hole barriers were 0.20 eV off (root mean square, and 0.64 at worst), and the change from one channel to another 0.13 eV off, while three monolayer transistors' electron barriers (Xing et al. and Liu et al.) were 0.16 to 0.63 eV under the calculated ones. The change from one contact to another is much less sure: in those spectra it was 0.23 eV off, no better than predicting no change (0.20), and in devices, mostly of thicker flakes that were calculated as one sheet, it was 0.34 eV off against 0.42, a gain that rests on one laboratory's series, with only 5 of 14 large calculated changes measured at half their size or more. One more measured contact gave no result, as its relaxation didn't settle. A later comparison, with one spectrum each of MoSSe, WSSe, PtTe₂, phosphorene, arsenene and PbI₂ (such as that of Sakano et al.), was worse: their hole barriers were 0.38 eV off (0.73 for phosphorene), and a change of channel 0.41 eV, against 0.73 for predicting none. Beyond those, only the dichalcogenides of Mo and W, PtSe₂, InSe and GaSe were compared. The other properties, the metallic compounds and most of the other contacts weren't.", "properties": {"electron barrier": {"bar": "missed, with an error of 0.23 eV in a change of contact in spectra, against 0.20 for predicting no change, though it met the bar in devices and, over all the spectra, for a change of channel", "least_change_taken_as_resolved": "0.45 eV"}, "hole barrier": {"bar": "missed, with an error of 0.23 eV in a change of contact in spectra, against 0.20 for predicting no change, though it met the bar in devices and, over all the spectra, for a change of channel", "least_change_taken_as_resolved": "0.45 eV"}}, "failed": {"a barrier's change between two contacts, against spectra": "an error in a change of 0.23 eV, against a bar of 0.40 and 0.20 for predicting no change, though it beat that against devices"}}, "limits": "This is an ideal, clean and static contact to an undoped sheet, unlike a metal that is evaporated straight onto one. The free sheet's edges are moved rigidly, which leaves out the contact's screening of the gap and the mixing of their states. Barriers read from transistors can be far lower. Only pure Fe, Co and Ni have spin, and no charge density wave is looked for, though a contact's free top layer can relax into one. The sheet can shift one thin slab's work function by up to about 0.3 eV.", "definitions": "The electron barrier is the sheet's conduction edge less the Fermi level, and the hole barrier the Fermi level less its valence edge. The spacing is between the two facing planes of atoms. The work of separation parts the two without letting either relax.", "free_sheet": {"structure": "pentagonal", "lattice_A": [5.407, 5.526], "ionisation_energy_eV": 6.224, "electron_affinity_eV": 3.987}, "values": {"electron_barrier_eV": 0.973, "hole_barrier_eV": 1.264, "work_function_of_slab_underside_eV": 5.024, "vacuum_level_change_on_adding_sheet_eV": -0.033, "rigid_work_of_separation_J_per_m2": 0.276, "spacing_between_outer_planes_A": 3.288}, "cells": [{"contact_thickness": "2 layers", "contact_strains": [0.0244, -0.0199], "area_A2": 149.4, "weight": 1, "values": {"electron_barrier_eV": 0.973, "hole_barrier_eV": 1.264, "work_function_of_slab_underside_eV": 5.024, "vacuum_level_change_on_adding_sheet_eV": -0.033, "rigid_work_of_separation_J_per_m2": 0.276, "spacing_between_outer_planes_A": 3.288}, "largest_force_eV_per_A": 0.009, "structure_from_learned_potential": {"cell_A": [[5.407, 5.526, 0.0], [-16.221, 11.052, 0.0], [0.0, 0.0, 28.835]], "symbols": ["S", "S", "Pd", "Pd", "S", "S", "S", "S", "Pd", "Pd", "S", "S", "S", "S", "Pd", "Pd", "S", "S", "S", "S", "Pd", "Pd", "S", "S", "S", "S", "Pd", "Pd", "S", "S", "Te", "Te", "Te", "Te", "Te", "Te", "Te", "Te", "Te", "Te", "Te", "Te", "Ti", "Ti", "Ti", "Ti", "Ti", "Ti", "Ti", "Ti", "Ti", "Ti", "Ti", "Ti", "Te", "Te", "Te", "Te", "Te", "Te", "Te", "Te", "Te", "Te", "Te", "Te", "Te", "Te", "Te", "Te", "Te", "Te", "Te", "Te", "Te", "Te", "Te", "Te", "Ti", "Ti", "Ti", "Ti", "Ti", "Ti", "Ti", "Ti", "Ti", "Ti", "Ti", "Ti", "Te", "Te", "Te", "Te", "Te", "Te", "Te", "Te", "Te", "Te", "Te", "Te"], "positions_A": [[-19.481, 22.539, 21.689], [-17.871, 25.291, 21.702], [-17.338, 23.148, 21.0], [-14.647, 25.921, 21.024], [-16.806, 26.544, 20.426], [-15.172, 23.747, 20.381], [-14.073, 17.011, 21.752], [-12.496, 19.771, 21.762], [-11.937, 17.624, 21.058], [-9.236, 20.391, 21.086], [-11.394, 21.015, 20.513], [-9.786, 18.236, 20.42], [-14.114, 22.563, 21.737], [-12.508, 25.333, 21.73], [-11.949, 23.166, 21.128], [-9.238, 25.919, 21.1], [-11.387, 26.501, 20.418], [-9.797, 23.763, 20.509], [-8.663, 11.477, 21.834], [-7.09, 14.261, 21.801], [-6.531, 12.106, 21.126], [-3.818, 14.861, 21.125], [-5.972, 15.465, 20.525], [-4.39, 12.721, 20.454], [-8.697, 17.03, 21.727], [-7.081, 19.788, 21.741], [-6.53, 17.627, 21.118], [-3.826, 20.388, 21.105], [-5.98, 20.978, 20.429], [-4.356, 18.21, 20.545], [-9.91, 12.842, 17.078], [-6.311, 11.924, 17.202], [-12.621, 10.073, 17.105], [-9.008, 9.161, 17.216], [-5.388, 8.207, 17.217], [-1.738, 7.259, 17.237], [1.882, 6.318, 17.105], [-8.08, 5.445, 17.26], [-4.429, 4.5, 17.208], [-0.837, 3.549, 17.091], [2.751, 2.678, 17.09], [0.047, -0.084, 17.057], [-10.493, 10.664, 15.439], [-6.888, 9.757, 15.522], [-7.779, 13.437, 15.421], [-9.579, 6.983, 15.54], [-5.982, 6.051, 15.544], [-2.362, 5.155, 15.476], [1.231, 4.216, 15.384], [-3.267, 8.823, 15.553], [0.333, 7.904, 15.497], [-1.477, 1.457, 15.36], [-14.084, 11.607, 15.358], [-11.394, 14.368, 15.357], [-8.364, 11.283, 13.746], [-4.771, 10.383, 13.822], [-11.055, 8.516, 13.75], [-7.481, 7.617, 13.818], [-3.898, 6.726, 13.808], [-0.299, 5.816, 13.736], [3.317, 4.866, 13.652], [-1.193, 9.479, 13.809], [-3.016, 3.055, 13.733], [0.621, 2.109, 13.655], [-11.969, 12.211, 13.673], [-9.269, 14.981, 13.672], [-9.913, 12.894, 10.426], [-6.308, 11.973, 10.426], [-12.616, 10.131, 10.426], [-9.012, 9.21, 10.426], [-5.407, 8.289, 10.426], [-1.802, 7.368, 10.426], [1.802, 6.447, 10.426], [-8.11, 5.526, 10.426], [-4.506, 4.605, 10.426], [-0.901, 3.684, 10.426], [2.704, 2.763, 10.426], [0.0, 0.0, 10.426], [-10.514, 10.745, 8.716], [-6.909, 9.824, 8.716], [-7.81, 13.508, 8.716], [-9.612, 7.061, 8.716], [-6.008, 6.14, 8.716], [-2.403, 5.219, 8.716], [1.202, 4.298, 8.716], [-3.304, 8.903, 8.716], [0.3, 7.982, 8.716], [-1.502, 1.535, 8.716], [-14.118, 11.666, 8.716], [-11.415, 14.429, 8.716], [-8.411, 11.359, 7.0], [-4.806, 10.438, 7.0], [-11.114, 8.596, 7.0], [-7.51, 7.675, 7.0], [-3.905, 6.754, 7.0], [-0.3, 5.833, 7.0], [3.304, 4.912, 7.0], [-1.202, 9.517, 7.0], [-3.004, 3.07, 7.0], [0.601, 2.149, 7.0], [-12.016, 12.28, 7.0], [-9.312, 15.043, 7.0]]}, "structure_after_dft": {"cell_A": [[5.407, 5.526, 0.0], [-16.221, 11.052, 0.0], [0.0, 0.0, 28.835]], "symbols": ["S", "S", "Pd", "Pd", "S", "S", "S", "S", "Pd", "Pd", "S", "S", "S", "S", "Pd", "Pd", "S", "S", "S", "S", "Pd", "Pd", "S", "S", "S", "S", "Pd", "Pd", "S", "S", "Te", "Te", "Te", "Te", "Te", "Te", "Te", "Te", "Te", "Te", "Te", "Te", "Ti", "Ti", "Ti", "Ti", "Ti", "Ti", "Ti", "Ti", "Ti", "Ti", "Ti", "Ti", "Te", "Te", "Te", "Te", "Te", "Te", "Te", "Te", "Te", "Te", "Te", "Te", "Te", "Te", "Te", "Te", "Te", "Te", "Te", "Te", "Te", "Te", "Te", "Te", "Ti", "Ti", "Ti", "Ti", "Ti", "Ti", "Ti", "Ti", "Ti", "Ti", "Ti", "Ti", "Te", "Te", "Te", "Te", "Te", "Te", "Te", "Te", "Te", "Te", "Te", "Te"], "positions_A": [[-19.48, 22.527, 21.671], [-17.87, 25.277, 21.686], [-17.344, 23.139, 20.975], [-14.647, 25.912, 20.996], [-16.806, 26.54, 20.401], [-15.178, 23.741, 20.351], [-14.072, 17.002, 21.703], [-12.502, 19.754, 21.715], [-11.945, 17.618, 20.994], [-9.239, 20.39, 21.033], [-11.396, 21.023, 20.475], [-9.802, 18.248, 20.349], [-14.118, 22.547, 21.721], [-12.521, 25.32, 21.717], [-11.962, 23.163, 21.109], [-9.238, 25.914, 21.066], [-11.392, 26.493, 20.391], [-9.817, 23.765, 20.47], [-8.658, 11.466, 21.817], [-7.101, 14.253, 21.758], [-6.533, 12.101, 21.101], [-3.808, 14.856, 21.105], [-5.957, 15.459, 20.484], [-4.391, 12.718, 20.429], [-8.7, 17.021, 21.645], [-7.09, 19.775, 21.681], [-6.534, 17.619, 21.062], [-3.826, 20.382, 21.036], [-5.982, 20.972, 20.36], [-4.355, 18.196, 20.502], [-9.911, 12.839, 17.042], [-6.318, 11.926, 17.161], [-12.622, 10.068, 17.075], [-9.006, 9.166, 17.176], [-5.4, 8.211, 17.194], [-1.739, 7.258, 17.23], [1.892, 6.306, 17.102], [-8.09, 5.452, 17.241], [-4.429, 4.503, 17.197], [-0.834, 3.534, 17.082], [2.764, 2.668, 17.068], [0.056, -0.096, 17.03], [-10.498, 10.68, 15.399], [-6.894, 9.769, 15.476], [-7.786, 13.453, 15.383], [-9.584, 6.996, 15.497], [-5.976, 6.06, 15.528], [-2.356, 5.152, 15.472], [1.237, 4.221, 15.377], [-3.267, 8.834, 15.542], [0.337, 7.906, 15.492], [-1.474, 1.458, 15.35], [-14.09, 11.615, 15.326], [-11.394, 14.372, 15.318], [-8.37, 11.289, 13.729], [-4.766, 10.382, 13.817], [-11.062, 8.523, 13.736], [-7.478, 7.613, 13.812], [-3.893, 6.724, 13.822], [-0.299, 5.818, 13.754], [3.306, 4.874, 13.653], [-1.19, 9.475, 13.825], [-3.015, 3.054, 13.748], [0.615, 2.117, 13.659], [-11.977, 12.219, 13.659], [-9.275, 14.991, 13.656], [-9.913, 12.894, 10.461], [-6.308, 11.973, 10.461], [-12.616, 10.131, 10.461], [-9.012, 9.21, 10.461], [-5.407, 8.289, 10.461], [-1.802, 7.368, 10.461], [1.802, 6.447, 10.461], [-8.11, 5.526, 10.461], [-4.506, 4.605, 10.461], [-0.901, 3.684, 10.461], [2.704, 2.763, 10.461], [0.0, 0.0, 10.461], [-10.514, 10.745, 8.77], [-6.909, 9.824, 8.77], [-7.81, 13.508, 8.77], [-9.612, 7.061, 8.77], [-6.008, 6.14, 8.77], [-2.403, 5.219, 8.77], [1.202, 4.298, 8.77], [-3.304, 8.903, 8.77], [0.3, 7.982, 8.77], [-1.502, 1.535, 8.77], [-14.118, 11.666, 8.77], [-11.415, 14.429, 8.77], [-8.411, 11.359, 7.06], [-4.806, 10.438, 7.06], [-11.114, 8.596, 7.06], [-7.51, 7.675, 7.06], [-3.905, 6.754, 7.06], [-0.3, 5.833, 7.06], [3.304, 4.912, 7.06], [-1.202, 9.517, 7.06], [-3.004, 3.07, 7.06], [0.601, 2.149, 7.06], [-12.016, 12.28, 7.06], [-9.312, 15.043, 7.06]]}}], "notes_on_the_results": {"notes": ["the contact's top layer has distorted, by up to 0.11 Å, as in a charge density wave that fits this cell or by the sheet's pull, while the slab's bottom was held flat, so the barriers and the step in the vacuum level include any change that this makes in the contact"]}, "run_times": ["starting structure from the learned potential PET-MAD (102 atoms): 42 s on 16 vCPUs (AMD EPYC).", "r²SCAN+rVV10 relaxation in our DFT code (102 atoms): 800 s on 60 vCPUs (Intel Xeon).", "r²SCAN+rVV10 single point in our DFT code (102 atoms): 235 s on 60 vCPUs (Intel Xeon).", "r²SCAN+rVV10 single points on the whole and its two parts in our DFT code (102 atoms): 185 s on 60 vCPUs (Intel Xeon)."]}